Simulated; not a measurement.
{"formula": "ZnVTeO6", "space_group": "C2/c", "property": "Bader charges", "method": {"name": "r²SCAN, with Bader's analysis of the density", "program": "our DFT code", "known_error": "In our tests on over 100 crystals, our DFT code's and VASP's mean charges of an element differed by 0.01 e in the median, and by about 0.3 e at most, in perchlorates, where our DFT code's match a calculation with all the electrons."}, "notes": ["A Bader charge is not an oxidation state: in a salt it's usually smaller, and in an alloy it also counts how the atoms share the space.", "Our own script averages the atoms' charges, and gives any maximum of the density on a bond between two like atoms of a non-metal or metalloid to those atoms.", "The values leave out spin–orbit coupling.", "The remaining notes are on the crystal's structure and ground state.", "r²SCAN can choose the wrong magnetic order, or give one to a crystal that really has none."], "caution": "The crystal's structure or ground state is in some doubt; see the notes after the results.", "structure": {"cell": {"a": 4.942, "b": 8.933, "c": 8.965, "beta": 90.82}, "sites": [["Zn", "4a", 0, 0, 0], ["V", "4e", 0, 0.3339, 0.25], ["Te", "4e", 0, 0.6566, 0.25], ["O", "8f", 0.145, 0.492, 0.1342], ["O", "8f", 0.1772, 0.1669, 0.1314], ["O", "8f", 0.1828, 0.1892, 0.6363]], "relaxed_in": "r²SCAN", "starting_structure": "a calculated one from the Alexandria database"}, "values": {"mean_charges_e": {"Zn": 1.46, "V": 2.2, "Te": 3.41, "O": -1.18}, "mean_basin_volumes_Å3": {"Zn": 9.4, "V": 6.8, "Te": 8.5, "O": 12.4}}, "ground_state": {"method": "r²SCAN", "program": "our DFT code", "energy_above_hull_meV_per_atom": 87, "magnetic_order": "ferromagnetic", "kind_of_order_is_decided_in_this_method": false}, "notes_on_the_results": {"notes": ["The remaining notes are on the crystal's structure and ground state.", "The crystal's relaxation began in space group P-31c with 18 atoms in the primitive cell, and didn't keep that symmetry.", "The magnetic order is undecided, since the lowest states are too close to rank with confidence.", "The gap depends on the order: in r²SCAN and on the same k-points, another state, with opposed spins and no net moment, has a gap that is 0.06 eV wider.", "Without a U, the gap in r²SCAN of a compound with moments on an open d shell can be several times too narrow."]}, "run_times": {"this_property": ["Our DFT code, r²SCAN single point with Bader charges (18 atoms, 180 k-points, spin-polarised): 31 s on 16 vCPUs (AMD EPYC)."]}}